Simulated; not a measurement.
{"formula": "C2H7N3O3", "space_group": "Pna2_1", "property": "relaxed structure and formation energy", "method": {"name": "r²SCAN+rVV10", "program": "dft", "known_error": "On molecular and organic crystals with hydrogen in our tests, none with a Hubbard U, it put 14 formation energies 0.1 eV per atom below their measured enthalpies, and made volumes 5% too small, on average. Its competing phases and elements may have used any of our builds. Put on one zero, their energies agreed within 0.13 meV per atom in nine of ten, but about one magnetic run in fifty ended in another state."}, "notes": ["The hull is built from a list of measured and predicted phases of these elements, in the same method. Most of those were relaxed by a learned potential and then loosely by DFT, which in a few left the potential's cell as it was.", "The formation energy leaves out zero-point energy, which matters with so much hydrogen, and in our tests those of compounds rich in N–H bonds lay 0.06 to 0.19 eV per atom below their measured enthalpies.", "The cohesive energy is relative to free atoms, and not to free molecules.", "An organic compound can lie far above the hull and still keep, since its bonds change only over high barriers.", "The groups are judged by their atoms' distances, and leave out bonds to metals.", "A label such as C1 counts that element's sites, in the structure's order.", "The formation energy is relative to graphite, H₂ molecules, O₂ molecules and N₂ molecules.", "Our list of phases has no other structure of this formula, so none was compared.", "In a crystal of molecules, the gap in r²SCAN+rVV10 was typically 35 to 45% narrower than by G₀W₀ in our tests."], "structure": {"cell": {"a": 17.615, "b": 3.527, "c": 7.687}, "sites": [["C", "4a", 0.1058, 0.0465, 0], ["C", "4a", 0.172, 0.9498, 0.8977], ["H", "4a", 0.0363, 0.6229, 0.6165], ["H", "4a", 0.0511, 0.3027, 0.4539], ["H", "4a", 0.057, 0.1541, 0.9313], ["H", "4a", 0.1104, 0.6569, 0.4782], ["H", "4a", 0.1097, 0.3087, 0.6311], ["H", "4a", 0.236, 0.7273, 0.0969], ["H", "4a", 0.2257, 0.1968, 0.3877], ["O", "4a", 0.032, 0.0797, 0.2408], ["O", "4a", 0.1495, 0.8756, 0.2692], ["O", "4a", 0.1691, 0.0146, 0.7367], ["N", "4a", 0.0764, 0.4727, 0.5467], ["N", "4a", 0.097, -0.0003, 0.17], ["N", "4a", 0.2331, 0.7919, 0.9689]], "relaxed_in": "r²SCAN+rVV10", "before_relaxation": {"source": "a measured one from the Crystallography Open Database", "space_group": "Pna2_1", "cell": {"a": 17.887, "b": 3.719, "c": 7.675}, "sites": [["C", "4a", 0.1056, 0.0505, 0], ["C", "4a", 0.1715, 0.9531, 0.8964], ["H", "4a", 0.039, 0.607, 0.6172], ["H", "4a", 0.057, 0.363, 0.4812], ["H", "4a", 0.061, 0.168, 0.9432], ["H", "4a", 0.107, 0.623, 0.4992], ["H", "4a", 0.11, 0.371, 0.6122], ["H", "4a", 0.227, 0.706, 0.0902], ["H", "4a", 0.238, 0.26, 0.4112], ["O", "4a", 0.0327, 0.099, 0.24], ["O", "4a", 0.1495, 0.8997, 0.2696], ["O", "4a", 0.1683, 0.0168, 0.7366], ["N", "4a", 0.0773, 0.4835, 0.545], ["N", "4a", 0.0973, 0.0138, 0.1685], ["N", "4a", 0.2298, 0.798, 0.9702]]}}, "values": {"formation_energy_eV_per_atom": -0.457, "energy_above_hull_meV_per_atom": 269, "cohesive_energy_eV_per_atom": 4.1, "band_gap_eV": 3.07, "gap_is_direct": false, "least_direct_gap_eV": 3.46, "density_g_per_cm3": 1.68, "volume_Å3_per_atom": 7.96, "magnetic_order": "none", "covalent_groups_of_non_metals_per_formula_unit": {"C2H3N2O3": 1, "NH4": 1}, "dimensions_of_bonding": 0, "is_polar": true, "nearest_neighbours_Å": {"H–N": 1.01, "C–H": 1.08, "C–O": 1.26, "O–N": 1.28}, "neighbours": {"C1": "1 H at 1.08 Å, 1 N at 1.33 Å and 1 C at 1.45 Å (N–C–C 127°)", "C2": "1 O at 1.26 Å, 1 N at 1.33 Å and 1 C at 1.45 Å", "H1, H2, H4 and H7": "1 N at 1.01 to 1.03 Å, facing 1 O at 1.85 to 1.98 Å (N–H···O 154 to 176°)", "H3": "1 C at 1.08 Å", "H5": "1 N at 1.05 Å, facing 1 O at 1.68 Å (N–H···O 171°)", "H6": "1 N at 1.01 Å, facing 1 O at 2.08 Å (N–H···O 122°)", "O1 and O2": "1 N at 1.28 to 1.30 Å", "O3": "1 C at 1.26 Å", "N1": "4 H (3 at 1.03 and 1 at 1.05 Å)", "N2": "2 O at 1.28 and 1.30 Å and 1 C at 1.33 Å", "N3": "2 H at 1.01 Å (119° apart) and 1 C at 1.33 Å"}, "lowest_mixture_of_other_formulas": [{"formula": "NH4CH2O2N", "space_group": "Ibam", "share_of_atoms": 0.55, "formation_energy_eV_per_atom": -0.731, "structure_is_from": "the Materials Project"}, {"formula": "NH4HCO3", "space_group": "Pccn", "share_of_atoms": 0.333, "formation_energy_eV_per_atom": -0.965, "structure_is_from": "the Materials Project"}, {"formula": "N2", "space_group": "P4_2/mnm", "share_of_atoms": 0.067, "formation_energy_eV_per_atom": -0.047, "structure_is_from": "the Materials Project"}, {"formula": "C", "share_of_atoms": 0.05}], "energy_above_that_mixture_meV_per_atom": 269}, "measured": ["Measured at 295 K: a = 17.887 Å, b = 3.719 Å and c = 7.675 Å (Acta Crystallographica C, 1994; COD 2009826). The relaxed volume is 6.5% smaller. In the measured cell, the relaxed fractional coordinates put every atom but H within 0.09 Å of its measured place, and every H within 0.38 Å. A measured place of H is often rough, above all where it was found with X-rays, which hardly see H and put it too near the atom that it is bonded to.", "Measured: volume 8.51 Å³/atom (295 K, diffraction)."], "notes_on_the_results": {"notes": ["DFT reaches this structure both by itself and after a learned potential has taken the relaxation's first steps. No distortion of lower symmetry was looked for, except any that an order of spins or orbitals brings, so the crystal may be unstable against one.", "Its volume ends 6% smaller than in the measured structure from which it began. The calculation leaves out thermal and zero-point expansion.", "The strongest bonds, judged by their lengths, form separate C₂H₃O₃N₂ and NH₄ groups, and the shortest contact between those is H–O at 1.68 Å. Between atoms other than H it is O–N at 2.72 Å.", "The relaxed crystal is itself among the listed phases, and the Materials Project or the COD lists a sample in its space group.", "No moments survive from a start with parallel spins.", "The band gap is indirect, from Γ to a point near k = (0.5, 0.5, 0.3). The least direct gap lies at Γ. Here k is in the reciprocal axes of the conventional cell."]}, "run_times": {"relaxation_and_ground_state": ["The learned potential PET-MAD, first guess at the structure, which DFT may not use (60 atoms): 29 s on 4 vCPUs (AMD EPYC).", "r²SCAN+rVV10 single point, 2 runs (60 atoms, 20 k-points, spin-polarised): 16 to 18 s each on 16 vCPUs (AMD EPYC).", "r²SCAN+rVV10 relaxation, 4 runs (60 atoms): from 21 s (16 k-points, 8 steps) to 32 s (20 k-points, 12 steps) on 16 vCPUs, summing to 97 s.", "r²SCAN+rVV10 single point with band energies, 2 runs (60 atoms, 20 k-points): 13 s (bands at 12 k-points) and 20 s (bands at 44 k-points) on 16 vCPUs (AMD EPYC).", "Together these used 46 vCPU-minutes."]}}